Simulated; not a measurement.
{"formula": "K2NpF8", "space_group": "I4/mmm", "property": "refractive index and optical absorption", "method": {"name": "r²SCAN by independent particles, moved to HSE06's gap, without excitons, local fields, phonons or spin–orbit coupling", "program": "dft", "known_error": "We have no test on magnets, and in our tests on 54 other crystals with direct gaps over 1.2 eV, it missed the refractive index measured below the gap by 3% on average."}, "notes": ["Spin–orbit coupling, which is left out, splits a partly filled f shell, and may change the gap and this spectrum markedly.", "The onsets share the error of HSE06's gap. We have no test on such magnets, and in our tests on four magnetic dioxides of actinides HSE06 missed the measured gap by 0.3 eV on average.", "Coordinates of k are in the reciprocal axes of the conventional cell.", "The remaining notes are on the crystal's structure and ground state.", "A partly filled 5f shell has several states in r²SCAN, and a calculation can end in one that is up to 0.1 eV per atom above the lowest, with another gap and another ranking of the magnetic orders.", "The ground state's moments on neptunium are the spins alone, without the orbital moments that spin–orbit coupling brings. The real moments on neptunium, and their order, may be quite different, or they may vanish.", "r²SCAN puts the filled 5f levels of neptunium too high and the empty ones too low, so the real gap may be much wider than r²SCAN's, as it was by 1.5 to 2 eV in our tests of three dioxides.", "With spin–orbit coupling a gap in r²SCAN is usually too narrow, so it needn't be nearer the real one than the gap without.", "r²SCAN can choose the wrong magnetic order, or give one to a crystal that really has none."], "caution": "Some of these results are doubtful; see the notes after them.", "structure": {"cell": {"a": 6.282, "c": 10.773}, "sites": [["K", "4d", 0, 0.5, 0.25], ["Np", "2a", 0, 0, 0], ["F", "16m", 0.1943, 0.1943, 0.1134]], "relaxed_in": "r²SCAN", "starting_structure": "a calculated one, made by putting other elements into a structure from the Materials Project or the Crystallography Open Database and relaxing it with the learned potential PET-OMat"}, "values": {"refractive_index_at_long_wavelengths": 1.51, "electronic_permittivity": 2.29, "refractive_index_at_589_nm": 1.54, "refractive_index_at_589_nm_by_polarisation": {"across c": 1.53, "along c": 1.55}, "birefringence_at_long_wavelengths": 0.022, "birefringence_at_589_nm": 0.026, "abbe_number": 30, "onset_of_direct_absorption_at_1_per_μm_eV": 4.84, "onset_above_band_gap_eV": 1.55, "onset_of_direct_absorption_at_10_per_μm_eV": 4.96, "direct_absorption_at_589_nm_per_μm": 0, "efficiency_of_an_ideal_solar_cell_0.5_μm_thick_by_direct_absorption_percent": 0.1}, "ground_state": {"method": "r²SCAN", "program": "dft", "energy_above_hull_meV_per_atom": 25, "magnetic_order": "ferromagnetic", "kind_of_order_is_decided_in_this_method": false}, "notes_on_the_results": {"notes": ["Every transition is moved up by 2.39 eV, which makes the least direct gap 3.29 eV, as in HSE06. That is also its band gap, to within 0.02 eV.", "The transition across r²SCAN's least direct gap, at the zone-boundary point k = (0.5, 0.5, 0), is forbidden or nearly so: its Kane energy 2|p|²/m is under 0.01 eV. No transition at that point up to 3.0 eV higher has a mean Kane energy of 1 eV.", "Direct absorption that is under 1 per μm, but can still matter in a thick piece, begins at the least direct gap of 3.29 eV.", "Some polarisation reaches 1 per μm at 4.68 eV, and at 4.94 eV all of them do, a spread of 0.26 eV. By axis, it is first reached at 4.94 eV across c and 4.68 eV along c. In between, the strongest absorption falls back to 0.16 per μm, at 4.77 eV.", "Up to 10 eV, the mean ε₂, smoothed by 0.1 eV, has 7 peaks, of which the lowest in energy and the most prominent are 0.97 at 5.1 eV, 3.1 at 6.4 eV, 2.7 at 7.9 eV and 3.0 at 9.5 eV.", "The shift exceeds the gap that it corrects, so the strength of the absorption near the edge is uncertain. Where that absorption is strong, the index is uncertain too, even at long wavelengths. In a magnet one shift for all transitions is crude, and those within an ion's own shell, which colour many such crystals, are missing. With Np, spin–orbit coupling could lower the edge by anything from almost nothing to about 1.2 eV, and no value from this spectrum is corrected for that. If p, d or f levels of Np form a band edge, spin–orbit coupling mixes them, which can brighten a weak or forbidden transition, though not one that parity forbids, and can shrink the spread between polarisations. r²SCAN misplaces the f levels of Np, so the transitions from or to them are unreliable.", "The remaining notes are on the crystal's structure and ground state.", "The crystal lies 25 meV per atom above another structure of this formula, one built by analogy with a form of K₂ReF₈, in space group Pnma.", "The magnetic order is undecided, since the lowest states are too close to rank with confidence."]}, "run_times": {"this_property": ["HSE06 single point with band energies, 2 runs (11 atoms, 32 k-points, bands at 2 k-points, spin-polarised): 61 to 86 s each on 16 vCPUs (Intel Xeon).", "PBEsol+U single point, 2 runs (11 atoms, 16 k-points, spin-polarised): 4 to 5 s each on 4 vCPUs.", "PBEsol+U search for the lowest filling of the orbitals (11 atoms, 16 k-points, spin-polarised, light settings): 42 s on 4 vCPUs (Intel Xeon).", "r²SCAN single point with independent-particle optics, 2 runs (11 atoms, 200 k-points, spin-polarised): 27 s (1 k-point for the optics, 28 empty bands) and 11 min (54 empty bands, k·p interpolation between the k-points) on 4 vCPUs.", "Together these used 87 vCPU-minutes."]}}